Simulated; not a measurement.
{"formula": "VN", "space_group": "Fm-3m", "property": "the elastic constants, and the bulk, shear and Young's moduli", "method": {"name": "small strains, starting from the crystal as relaxed in OFR2", "program": "VASP 6.6.1", "run_in": "OFR2", "as_run": ["VASP strained the relaxed crystal, in OFR2."], "in_general": "The cell is strained slightly along each independent direction, its atoms are relaxed, and the elastic constants are read from the stresses, in the ground state's own method and magnetic order. The moduli are Hill's means for a dense polycrystal at 0 K. They say how a perfect crystal gives at first, and nothing of when it yields or breaks. Our DFT code, VASP or ABINIT gives the forces and stresses, and our own scripts fit the constants to them. Outside our DFT code they also relax the atoms, and they correct VASP's stress for its cutoff."}, "notes": ["VASP strained the relaxed crystal, in OFR2."], "structure": {"cell": {"a": 4.09}, "sites": [["V", "4a", 0, 0, 0], ["N", "4b", 0.5, 0.5, 0.5]], "relaxed_in": "OFR2", "starting_structure": "a measured one from the Crystallography Open Database"}, "values": {"bulk_modulus_in_GPa": 339, "shear_modulus_in_GPa": 166, "Young's_modulus_in_GPa": 429}, "notes_on_the_results": {"notes": ["Elastic constants in GPa (atoms relaxed under strains of about 2%): C₁₁ = 657, C₁₂ = 180, C₄₄ = 130.", "A polycrystal, by Hill's mean: bulk modulus 339 GPa, shear modulus 166 GPa, Young's modulus 429 GPa, Poisson's ratio 0.29."]}, "run_times": {"this_calculation": ["The learned potential PET-OMat, finite-difference Hessian to precondition DFT's relaxation, 2 runs (2 atoms): 1 s each on 4 vCPUs (AMD EPYC).", "VASP, OFR2 relaxation in a fixed cell for the elastic constants, 2 runs (2 atoms, 28×28×28 k-mesh, 1 step): 1.8 to 2.7 min each on 16 vCPUs.", "Together these used 72 vCPU-minutes."]}}